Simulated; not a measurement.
{"formula": "SrY6Te8", "space_group": "Fm-3m", "property": "plasma frequency and Fermi velocity", "method": {"name": "r²SCAN+rVV10", "program": "The DFT code and BoltzTraP2 26.3.1", "known_error": "In our tests on 28 metals, its plasma frequencies missed the measured ones by 13% in the median and were mostly too high, most of all in the magnets Fe and FeSn, at 1.7 and 2.6 times the measured."}, "notes": ["BoltzTraP2 interpolated the bands from 286 irreducible k-points. The sums over the Fermi surface are at 300 K, without spin–orbit coupling. The plasma frequency is Drude's, unscreened. All electrons are taken to have one mean free path λ, which isn't calculated. Correlations that make electrons heavier are left out."], "values": {"plasma_frequency_eV": 3.75, "rms_fermi_velocity_1e5_m_per_s": 7.08, "resistivity_times_mean_free_path_1e-16_ohm_m2": 26.6}, "structure": {"cell": {"a": 12.303}, "sites": [["Sr", "4a", 0, 0, 0], ["Y", "24d", 0, 0.25, 0.25], ["Te", "8c", 0.25, 0.25, 0.25], ["Te", "24e", 0.2628, 0, 0]], "relaxed_in": "r²SCAN+rVV10", "starting_structure": "a calculated one from the Alexandria database"}, "ground_state": {"method": "r²SCAN+rVV10", "program": "dft", "energy_above_hull_meV_per_atom": 42, "magnetic_order": "none"}, "notes_on_the_results": {"notes": ["On their own k-mesh, these sums have 0.33 states per eV and atom at the Fermi level."]}, "run_times": {"this_property": ["r²SCAN+rVV10 single point with band energies, 9 runs (15 atoms, 5×5×5 k-mesh): from 14 s (bands at 29 k-points) to 47 s (bands at 120 k-points) on 16 vCPUs, summing to 4.1 min.", "BoltzTraP2, band interpolation and Boltzmann transport, 5 runs (15 atoms, 6 bands): from 5 s (16 irreducible k-points) to 10 s (286 irreducible k-points) on 4 vCPUs (AMD EPYC), summing to 35 s.", "Together these used 68 vCPU-minutes."]}}